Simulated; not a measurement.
{"formula": "C4H14Na2O9S4", "space_group": "Pc", "property": "relaxed structure and formation energy", "method": {"name": "r²SCAN+rVV10", "program": "dft", "known_error": "On molecular and organic crystals with hydrogen in our tests, none with a Hubbard U, it put 14 formation energies 0.1 eV per atom below their measured enthalpies, and made volumes 5% too small, on average. Its competing phases and elements may have used any of our builds. Put on one zero, their energies agreed within 0.13 meV per atom in nine of ten, but about one magnetic run in fifty ended in another state."}, "notes": ["DFT took every step of the relaxation. No distortion of lower symmetry was looked for, except any that an order of spins or orbitals brings, so the crystal may be unstable against one.", "The hull is built from a list of measured and predicted phases of these elements, in the same method. Most of those were relaxed by a learned potential and then loosely by DFT, which in a few left the potential's cell as it was.", "The formation energy leaves out zero-point energy, which matters with so much hydrogen.", "An organic compound can lie far above the hull and still keep, since its bonds change only over high barriers.", "The groups are judged by their atoms' distances, and leave out bonds to metals.", "A label such as Na1 counts that element's sites, in the structure's order.", "The formation energy is relative to bcc Na, H₂ molecules, graphite, O₂ molecules and orthorhombic S₈.", "Another structure of this formula may hold other molecules, as an isomer does, and then isn't a form of the same compound.", "The gap in r²SCAN+rVV10 is typically 20 to 30% too narrow, by our tests."], "caution": "Some of these results are doubtful; see the notes after them.", "values": {"formation_energy_eV_per_atom": -0.881, "energy_above_hull_meV_per_atom": 80, "cohesive_energy_eV_per_atom": 4.02, "band_gap_eV": 4.35, "gap_is_direct": true, "least_direct_gap_eV": 4.35, "density_g_per_cm3": 1.89, "volume_Å3_per_atom": 10.15, "magnetic_order": "none", "covalent_groups_of_non_metals_per_formula_unit": {"H2O": 3, "C4H8O6S4": 1}, "dimensions_of_bonding": 3, "is_polar": true, "nearest_neighbours_Å": {"H–O": 0.97, "H–C": 1.09, "O–S": 1.46, "C–S": 1.78, "Na–O": 2.29}, "neighbours": {"Na1 and Na2": "6 O at 2.29 to 2.56 Å [NaO₆ octahedron, uneven bonds, angles 78 to 117°]", "H1": "1 O at 0.97 Å, facing 1 O at 1.75 Å (O–H···O 176°)", "H2 and H7": "1 O at 0.97 Å, facing 1 O at 2.01 to 2.06 Å (O–H···O 139 to 167°)", "H3, H4, H5, H6, H9, H10, H11 and H12": "1 C at 1.09 Å", "H8, H13 and H14": "1 O at 0.97 Å, facing 1 O at 1.79 to 2.00 Å (O–H···O 145 to 172°)", "C1, C2, C3 and C4": "2 H at 1.09 Å (107 to 109° apart), 1 C at 1.51 Å and 1 S at 1.78 to 1.83 Å (C–C–S 111 to 116°)", "O1, O2, O7 and O9": "1 S at 1.46 to 1.47 Å and 2 Na at 2.35 to 2.56 Å", "O3 and O8": "2 H at 0.97 Å (107° apart) and 2 Na at 2.29 to 2.40 Å (Na–O–Na 94 to 96°)", "O4 and O6": "1 S at 1.46 to 1.48 Å", "O5": "2 H at 0.97 Å (104° apart)", "S1 and S4": "3 O at 1.46 to 1.48 Å and 1 C at 1.78 to 1.79 Å", "S2 and S3": "1 C at 1.82 to 1.83 Å and 1 S at 2.03 Å (C–S–S 103 to 104°)"}, "shortest_distances_of_other_pairs_Å": {"Na–Na": 3.45}, "lowest_mixture_of_other_formulas": [{"formula": "Na2S·9H2O", "space_group": "P4_322", "share_of_atoms": 0.455, "formation_energy_eV_per_atom": -1.112}, {"formula": "H2O", "space_group": "R-3", "share_of_atoms": 0.227, "formation_energy_eV_per_atom": -1.067, "structure_is_from": "the Materials Project"}, {"formula": "C", "share_of_atoms": 0.121}, {"formula": "Na2SO4", "space_group": "Fddd", "share_of_atoms": 0.106, "formation_energy_eV_per_atom": -2.009, "structure_is_from": "the Materials Project"}, {"formula": "S", "share_of_atoms": 0.091}], "energy_above_that_mixture_meV_per_atom": 80}, "measured": ["The calculation began from the structure of COD 2214401 (doi:10.1107/S1600536807029273).", "Measured: volume 10.60 Å³/atom (150 K, diffraction)."], "structure": {"cell": {"a": 11.183, "b": 10.583, "c": 5.689, "beta": 95.68}, "sites": [["Na", "2a", 0, 0.0927, 0], ["Na", "2a", 0.0301, 0.4079, 0.2372], ["H", "2a", 0.1666, 0.0958, 0.423], ["H", "2a", 0.1986, 0.0288, 0.7977], ["H", "2a", 0.2842, 0.2978, 0.2698], ["H", "2a", 0.2988, 0.4725, 0.9675], ["H", "2a", 0.3899, 0.3715, 0.8086], ["H", "2a", 0.4302, 0.3583, 0.2588], ["H", "2a", 0.5759, 0.4779, 0.7419], ["H", "2a", 0.644, 0.3924, 0.5825], ["H", "2a", 0.6354, 0.1191, 0.4075], ["H", "2a", 0.6497, 0.3116, 0.1391], ["H", "2a", 0.7312, 0.0359, 0.2295], ["H", "2a", 0.7359, 0.2204, 0.959], ["H", "2a", 0.8304, 0.5265, 0.9382], ["H", "2a", 0.8595, 0.4015, 0.8101], ["C", "2a", 0.3199, 0.3743, 0.9297], ["C", "2a", 0.3581, 0.3058, 0.1586], ["C", "2a", 0.667, 0.2153, 0.0823], ["C", "2a", 0.7058, 0.1292, 0.2885], ["O", "2a", 0.104, 0.2812, 0.9448], ["O", "2a", 0.1416, 0.4136, 0.6092], ["O", "2a", 0.135, 0.0323, 0.3095], ["O", "2a", 0.2246, 0.2009, 0.6423], ["O", "2a", 0.5863, 0.4612, 0.5771], ["O", "2a", 0.7923, 0.3056, 0.5726], ["O", "2a", 0.8766, 0.0937, 0.6319], ["O", "2a", 0.8917, 0.463, 0.9264], ["O", "2a", 0.9231, 0.2195, 0.2937], ["S", "2a", 0.1875, 0.3119, 0.77], ["S", "2a", 0.4076, 0.1425, 0.1304], ["S", "2a", 0.5351, 0.1565, 0.901], ["S", "2a", 0.8346, 0.1906, 0.4586]], "relaxed_in": "r²SCAN+rVV10", "before_relaxation": {"source": "a measured one from the Crystallography Open Database", "space_group": "Pc", "cell": {"a": 11.267, "b": 10.915, "c": 5.733, "beta": 97.11}, "sites": [["Na", "2a", 0, 0.0944, 0], ["Na", "2a", 0.0197, 0.4053, 0.2521], ["H", "2a", 0.1525, 0.084, 0.412], ["H", "2a", 0.1825, 0.014, 0.802], ["H", "2a", 0.2913, 0.2983, 0.2685], ["H", "2a", 0.3002, 0.4585, 0.9879], ["H", "2a", 0.3769, 0.3714, 0.8397], ["H", "2a", 0.4245, 0.3449, 0.2549], ["H", "2a", 0.5895, 0.473, 0.651], ["H", "2a", 0.6355, 0.398, 0.553], ["H", "2a", 0.6392, 0.1147, 0.3848], ["H", "2a", 0.6439, 0.2937, 0.1526], ["H", "2a", 0.7213, 0.0451, 0.2178], ["H", "2a", 0.7266, 0.225, 0.9866], ["H", "2a", 0.8235, 0.488, 0.931], ["H", "2a", 0.8665, 0.406, 0.837], ["C", "2a", 0.3132, 0.3722, 0.9442], ["C", "2a", 0.3567, 0.2998, 0.1679], ["C", "2a", 0.6613, 0.2132, 0.0851], ["C", "2a", 0.7035, 0.1259, 0.2837], ["O", "2a", 0.0992, 0.2839, 0.9593], ["O", "2a", 0.1324, 0.4154, 0.632], ["O", "2a", 0.1353, 0.0336, 0.3215], ["O", "2a", 0.2111, 0.2087, 0.652], ["O", "2a", 0.607, 0.461, 0.5283], ["O", "2a", 0.7943, 0.29, 0.5803], ["O", "2a", 0.879, 0.0852, 0.6178], ["O", "2a", 0.8843, 0.4585, 0.9215], ["O", "2a", 0.9178, 0.2157, 0.2916], ["S", "2a", 0.1787, 0.3146, 0.7851], ["S", "2a", 0.4042, 0.1431, 0.1267], ["S", "2a", 0.5282, 0.1598, 0.8992], ["S", "2a", 0.834, 0.1832, 0.4557]]}}, "notes_on_the_results": {"notes": ["Through its 6 O, each Na shares edges with 3 Na, and corners with 4 S. Through their 3 O, S1 and S4 each share corners with 4 Na. That count leaves out C.", "Started from a learned potential's guess instead, DFT ends with 26 of the 66 atoms over 0.15 Å from the places that are given, by up to 0.68 Å for H, in a cell that is strained by up to 3%. That is 27 meV lower for all 66 atoms together.", "Another structure of this formula, in space group Pc too, is level with the crystal, and has nearly the same volume.", "No moments survive from a start with parallel spins.", "The band gap is direct, at a point near k = (0.02, 0.45, 0.38). Here k is in the reciprocal axes of the conventional cell."]}, "run_times": {"relaxation_and_ground_state": ["The learned potential PET-MAD, first guess at the structure, which DFT may not use (66 atoms): 65 s on 4 vCPUs (AMD EPYC).", "r²SCAN+rVV10 single point, 2 runs (66 atoms, spin-polarised): 23 s (12 k-points) and 25 s (16 k-points) on 16 vCPUs (AMD EPYC).", "r²SCAN+rVV10 relaxation, 5 runs (66 atoms): from 37 s (12 k-points, 11 steps) to 44 s (12 k-points, 12 steps) on 16 vCPUs (AMD EPYC), summing to 3.4 min.", "r²SCAN+rVV10 single point with band energies, 3 runs (66 atoms, 16 k-points): from 21 s (bands at 15 k-points) to 60 s (bands at 69 k-points) on 16 vCPUs (AMD EPYC), summing to 1.9 min.", "Together these used 1.7 vCPU-hours."]}}